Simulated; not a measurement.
{"formula": "Ca3Mo2O7", "space_group": "Cc", "property": "effective masses", "method": {"name": "r²SCAN+U without spin–orbit coupling or phonons, as the bare bands' conductivity masses, averaged over each edge's carriers at 300 K", "program": "The DFT code and BoltzTraP2 26.3.1"}, "notes": ["A carrier's mass is the harmonic mean over directions.", "The distance to the next band is the least at one k-point, among the states within 0.1 eV of the edge.", "The moments are held in their order, which a real crystal may have lost at 300 K. Another order, even of nearly the same energy, can halve or double a heavy mass.", "Values are capped at 50 mₑ. A heavier mass is only rough, and the interpolation's noise can make it far too light.", "These masses can depend strongly on the U, and with the same U two codes differed by a quarter in one of our tests. Real carriers in such a crystal may hop as small polarons, which are left out.", "Coordinates of k are in the reciprocal axes of the conventional cell.", "The remaining notes are on the crystal's structure and ground state.", "The gap in r²SCAN+U may be too narrow, but a U on Mo or W can also open a gap in a crystal that is really a metal.", "r²SCAN+U can choose the wrong magnetic order, or give one to a crystal that really has none.", "With a U, an order of the d orbitals can distort a crystal far more than it really does."], "caution": "Some of these results are doubtful; see the notes after them.", "values": {"electron_mass_mₑ": 8.2, "electron_masses_by_direction_mₑ": {"along c": 5.7, "along b": 6.3, "along a": 32}, "electron_density_of_states_mass_mₑ": 9.8, "effective_density_of_conduction_states_at_300_K_per_cm3": 7.7e+20, "conduction_bottom_at": "zone-boundary point k = (1, 0, 0)", "distance_to_the_next_conduction_band_of_its_spin_eV": 0.02, "hole_mass_mₑ": 3.9, "hole_masses_by_direction_mₑ": {"along c": 2.2, "along b": 3.2, "along a": "over 50"}, "hole_density_of_states_mass_mₑ": 5.1, "effective_density_of_valence_states_at_300_K_per_cm3": 2.9e+20, "valence_top_at": "zone-boundary point k = (0.5, 0.5, −0.5)", "distance_to_the_next_valence_band_of_its_spin_eV": 0.01}, "structure": {"cell": {"a": 19.339, "b": 5.528, "c": 5.706, "beta": 90.16}, "sites": [["Ca", "4a", 0, 0.2342, 0], ["Ca", "4a", 0.1889, 0.2415, 0.8916], ["Ca", "4a", 0.3114, 0.2576, 0.3885], ["Mo", "4a", 0.1005, 0.2522, 0.4461], ["Mo", "4a", 0.3992, 0.2481, 0.9427], ["O", "4a", 0.0812, 0.0447, 0.7514], ["O", "4a", 0.1186, 0.4552, 0.1451], ["O", "4a", 0.1999, 0.164, 0.4788], ["O", "4a", 0.3001, 0.3379, 0.9808], ["O", "4a", 0.38, 0.0535, 0.6549], ["O", "4a", 0.4205, 0.4451, 0.2356], ["O", "4a", 0.4997, 0.1581, 0.9169]], "relaxed_in": "r²SCAN+U (U = 2.7 eV on Mo)", "starting_structure": "a calculated one from the Materials Project"}, "ground_state": {"method": "r²SCAN+U", "program": "dft", "energy_above_hull_meV_per_atom": 10, "magnetic_order": "antiferromagnetic"}, "notes_on_the_results": {"notes": ["Holes, whose edge lies at the zone-boundary point k = (0.5, 0.5, −0.5): 2.20 mₑ along c, 3.18 along b and 190 along a, with a harmonic mean of 3.88. Their density-of-states mass, with all bands and valleys, is 5.10 mₑ. At the edge's own wavevector, the next band of its spin lies 0.08 eV lower. Among the states within 0.1 eV of the edge, that vertical distance falls to about 0.01 eV.", "The remaining notes are on the crystal's structure and ground state.", "The crystal's relaxation began in space group Cmc2_1 with 24 atoms in the primitive cell, and didn't keep that symmetry."], "on_the_method": {"known_error": "We have no test on magnets or on bands as narrow as its electrons' and holes', whose masses depend strongly on the functional and the U, and whose real carriers often hop as small polarons."}}, "run_times": {"this_property": ["r²SCAN+U single point with band energies, 4 runs (24 atoms, 147 k-points, spin-polarised): from 94 s (bands at 98 k-points) to 3.3 min (bands at 320 k-points) on 16 vCPUs (AMD EPYC), summing to 11 min.", "BoltzTraP2, band interpolation and Boltzmann transport (24 atoms, 12 bands, 357 irreducible k-points): 6 s on 4 vCPUs (AMD EPYC).", "Together these used 2.9 vCPU-hours."]}}